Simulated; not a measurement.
{"formula": "C16H17CuNO4S", "space_group": "P-1", "property": "refractive index and optical absorption", "method": {"name": "r²SCAN+rVV10 by independent particles, moved to HSE06's gap, without excitons, local fields, phonons or spin–orbit coupling", "program": "dft", "known_error": "We have no test on magnets, and in our tests on 54 other crystals with direct gaps over 1.2 eV, it missed the refractive index measured below the gap by 3% on average."}, "notes": ["The onsets share the error of HSE06's gap. In our tests on nine magnetic oxides of copper, HSE06's gap was always wider than the measured one, by 1.4 eV on average.", "Coordinates of k are in the reciprocal axes of the conventional cell.", "The remaining notes are on the crystal's structure and ground state.", "r²SCAN binds monovalent Cu in oxides too weakly against divalent Cu and the metal, by about 0.1 eV for each Cu atom in our test against measurement. So it makes Cu₂O unstable against CuO and Cu, though the real one is stable.", "Without a U, the gap in r²SCAN+rVV10 of a compound with moments on an open d shell can be several times too narrow.", "r²SCAN+rVV10 can choose the wrong magnetic order, or give one to a crystal that really has none."], "caution": "Some of these results are doubtful; see the notes after them.", "values": {"refractive_index_at_long_wavelengths": 1.72, "electronic_permittivity": 2.95, "refractive_index_at_589_nm": 1.75, "refractive_index_at_589_nm_by_polarisation": {"at 51° from a": 1.66, "at 39° from a": 1.76, "at 42° from b": 1.84}, "birefringence_at_long_wavelengths": 0.169, "birefringence_at_589_nm": 0.182, "abbe_number": 28, "onset_of_direct_absorption_at_1_per_μm_eV": 3.45, "onset_above_band_gap_eV": 0.44, "onset_of_direct_absorption_at_10_per_μm_eV": 4.12, "direct_absorption_at_589_nm_per_μm": 0, "efficiency_of_an_ideal_solar_cell_0.5_μm_thick_by_direct_absorption_percent": 0.6}, "structure": {"cell": {"a": 7.66, "b": 7.861, "c": 13.623, "alpha": 102.06, "beta": 102.66, "gamma": 92.96}, "sites": [["N", "2i", 0.145, 0.224, 0.3246], ["H", "2i", 0.0115, 0.0603, 0.9035], ["H", "2i", 0.0033, 0.6525, 0.5779], ["H", "2i", 0.0772, 0.86, 0.4044], ["H", "2i", 0.1401, 0.2532, 0.0639], ["H", "2i", 0.1376, 0.4722, 0.2245], ["H", "2i", 0.2708, 0.2354, 0.7147], ["H", "2i", 0.2864, 0.9972, 0.4381], ["H", "2i", 0.1648, 0.4296, 0.7303], ["H", "2i", 0.2216, 0.7811, 0.2401], ["H", "2i", 0.2443, 0.3495, 0.9227], ["H", "2i", 0.1769, 0.9722, 0.5343], ["H", "2i", 0.3038, 0.0006, 0.8575], ["H", "2i", 0.2993, 0.7926, 0.6897], ["H", "2i", 0.3314, 0.6627, 0.9377], ["H", "2i", 0.3898, 0.4292, 0.8024], ["H", "2i", 0.4064, 0.0254, 0.2742], ["H", "2i", 0.398, 0.2116, 0.223], ["Cu", "2i", 0.3775, 0.3936, 0.4337], ["C", "2i", 0.0155, 0.9719, 0.8317], ["C", "2i", 0.0119, 0.7446, 0.6507], ["C", "2i", 0.1438, 0.111, 0.2355], ["C", "2i", 0.1763, 0.8228, 0.7134], ["C", "2i", 0.1777, 0.9382, 0.8059], ["C", "2i", 0.1822, 0.3901, 0.0717], ["C", "2i", 0.178, 0.5123, 0.1607], ["C", "2i", 0.2036, 0.9033, 0.4617], ["C", "2i", 0.227, 0.6885, 0.1701], ["C", "2i", 0.2393, 0.4444, 0.9921], ["C", "2i", 0.2941, 0.3776, 0.7288], ["C", "2i", 0.28, 0.7434, 0.089], ["C", "2i", 0.2882, 0.62, 1.0002], ["C", "2i", 0.3086, 0.7517, 0.4791], ["C", "2i", 0.3269, 0.0834, 0.2149], ["C", "2i", 0.3632, 0.4267, 0.6421], ["O", "2i", 0.2425, 0.6005, 0.4274], ["O", "2i", 0.2822, 0.3517, 0.5511], ["O", "2i", 0.4584, 0.7873, 0.5447], ["O", "2i", 0.4977, 0.5404, 0.6668], ["S", "2i", 0.3347, 0.9636, 0.0885]], "relaxed_in": "r²SCAN+rVV10", "starting_structure": "a measured one from the Crystallography Open Database"}, "ground_state": {"method": "r²SCAN+rVV10", "program": "dft", "energy_above_hull_meV_per_atom": 182, "magnetic_order": "antiferromagnetic"}, "notes_on_the_results": {"notes": ["Every transition is moved up by 1.56 eV, which makes the least direct gap 3.02 eV, as in HSE06. That is also its band gap, to within 0.02 eV.", "The transition across r²SCAN+rVV10's least direct gap, at the zone-boundary point k = (0, 0, 0.5), is forbidden or nearly so: its Kane energy 2|p|²/m is under 0.01 eV. The first transition at that point whose mean Kane energy is 1 eV or more lies 2.67 eV higher.", "Direct absorption that is under 1 per μm, but can still matter in a thick piece, begins at the least direct gap of 3.02 eV.", "Some polarisation reaches 1 per μm at 3.44 eV, and each has done so by 4.09 eV. But they don't all reach it at once until 5.41 eV.", "Up to 10 eV, the mean ε₂, smoothed by 0.1 eV, has 8 peaks, of which the lowest in energy and the most prominent are 0.12 at 3.5 eV, 3.2 at 5.9 eV, 3.4 at 6.9 eV and 2.0 at 8.5 eV.", "Sunlight (AM1.5G) offers 1.8 mA/cm² above the band gap of 3.01 eV, of which a film 500 nm thick on a mirror, with no reflection at its front, absorbs 0.3. With only the radiative loss of a perfect absorber with that gap, a film's efficiency would be 0.6%. That is as uncertain as the absorption near the edge.", "The shift exceeds the gap that it corrects, so the strength of the absorption near the edge is uncertain. Where that absorption is strong, the index is uncertain too, even at long wavelengths. In a magnet one shift for all transitions is crude, and those within an ion's own shell, which colour many such crystals, are missing. Local fields, which are strong in a molecule or a molecular ion, would lower the index most along its bonds, and can halve the birefringence, though they hardly changed a carbonate's.", "The remaining notes are on the crystal's structure and ground state.", "Its volume ends 5% smaller than in the measured structure from which it began. The calculation leaves out thermal and zero-point expansion."]}, "run_times": {"this_property": ["HSE06 single point with band energies (80 atoms, 12 k-points, bands at 6 k-points, spin-polarised): 2.5 min on 32 vCPUs (Intel Xeon).", "r²SCAN+rVV10 single point with independent-particle optics (80 atoms, 64 k-points, 325 bands, k·p interpolation between the k-points, spin-polarised): 4.2 min on 16 vCPUs (AMD EPYC).", "r²SCAN+rVV10 single point with independent-particle optics (80 atoms, 64 k-points, 1 k-point for the optics, 95 empty bands, spin-polarised): 14 min on 16 vCPUs (Intel Xeon).", "Together these used 6.2 vCPU-hours."]}}